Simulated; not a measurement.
{"formula": "Bi2In4S9", "space_group": "P-3c1", "property": "phonon spectrum", "method": {"name": "harmonic phonons by finite displacements in r²SCAN", "program": "The DFT code for the forces and phonopy 4.13 for the interpolation, with our own scripts for the force constants and sums", "known_error": "In our tests of r²SCAN on insulators without moments, the highest optical frequency at Γ, without any longitudinal shift, was typically 1.3% from the measured one (91 crystals) and the entropy at 298 K 1.2% (62), with nine in ten within about 6 and 4%, but one soft polar mode was 30% too low."}, "notes": ["The force constants are from frozen waves at 4 distinct wavevectors, on a superlattice that is at least 13 Å across.", "The LO–TO splitting is from Born charges and ε∞ found by perturbation theory with r²SCAN.", "The sums over the modes are given whether or not the crystal survives to each temperature, and leave out anharmonicity and thermal expansion.", "An instability between the calculated wavevectors could be missed, as could a weak one to a uniform strain.", "The Debye temperature is that of a Debye spectrum with the same mean frequency, and can lie far from the usual one, which rests on the sound waves.", "The dispersion's lines are in the reciprocal axes of the conventional cell, and run from Γ up to the wave that doubles the primitive cell. A point with * is interpolated, which is least sure for the lowest branches, and can make a real mode imaginary. At ζ = 0 the longitudinal modes have their shift for that direction.", "The vibrations are calculated without spin–orbit coupling, which can shift them with such heavy atoms.", "The remaining notes are on the crystal's structure and ground state.", "Without spin–orbit coupling, the gap in r²SCAN of a compound of Pb, Bi or Po can be far wider than the real one, as it is in PbTe and Bi₂Te₃.", "With spin–orbit coupling a gap in r²SCAN is usually too narrow, so it needn't be nearer the real one than the gap without."], "caution": "The crystal's structure or ground state is in some doubt; see the notes after the results.", "structure": {"cell": {"a": 6.765, "c": 18.208}, "sites": [["Bi", "4c", 0, 0, 0.146], ["In", "4d", "1/3", "2/3", 0.0199], ["In", "4d", "1/3", "2/3", 0.3154], ["S", "6f", 0.32, 0, 0.25], ["S", "12g", 0.0343, 0.3829, 0.919]], "relaxed_in": "r²SCAN", "starting_structure": "a calculated one from the Alexandria database"}, "values": {"has_imaginary_modes": false, "highest_frequency_cm-1": 320, "optical_frequencies_at_gamma_cm-1": [34, 34, 35, 35, 50, 50, 52, 52, 62, 63, 66, 66, 67, 75, 75, 77, 79, 86, 86, 86, 99, 99, 110, 110, 121, 121, 128, 128, 132, 132, 133, 133, 136, 139, 139, 145, 149, 149, 154, 154, 161, 161, 164, 164, 167, 167, 173, 173, 180, 190, 191, 191, 193, 199, 199, 199, 199, 204, 204, 225, 225, 225, 230, 230, 252, 252, 256, 256, 265, 265, 280, 280, 282, 284, 284, 286, 289, 291, 298, 298, 302, 302, 308, 311, 313, 319, 319], "frequencies_at_zone_boundary_cm-1": {"A": [19, 19, 19, 19, 39, 39, 45, 45, 45, 45, 54, 54, 62, 62, 70, 70, 70, 70, 75, 75, 92, 92, 92, 92, 112, 112, 117, 117, 117, 117, 128, 128, 128, 128, 144, 144, 144, 144, 144, 144, 158, 158, 158, 158, 165, 165, 165, 165, 172, 172, 180, 180, 191, 191, 194, 194, 194, 194, 203, 203, 203, 203, 227, 227, 227, 227, 252, 252, 261, 261, 261, 261, 282, 282, 282, 282, 283, 283, 290, 290, 300, 300, 300, 300, 306, 306, 312, 312, 319, 319], "M": [41, 42, 45, 45, 45, 47, 49, 49, 51, 53, 54, 55, 60, 61, 61, 66, 68, 69, 70, 77, 90, 92, 103, 103, 106, 107, 108, 109, 116, 123, 124, 127, 132, 133, 135, 137, 139, 139, 140, 142, 146, 149, 152, 159, 161, 163, 164, 171, 173, 180, 180, 182, 183, 184, 186, 188, 197, 199, 211, 212, 218, 224, 225, 227, 228, 228, 244, 246, 248, 250, 251, 255, 262, 267, 274, 275, 277, 284, 285, 291, 296, 301, 302, 305, 311, 311, 312, 313, 316, 319], "L": [43, 43, 44, 44, 46, 46, 51, 51, 52, 52, 53, 53, 61, 61, 63, 63, 69, 69, 78, 78, 84, 84, 101, 101, 108, 108, 115, 115, 119, 119, 128, 128, 128, 128, 137, 137, 138, 138, 142, 142, 147, 147, 156, 156, 163, 163, 170, 170, 176, 176, 179, 179, 185, 185, 188, 188, 198, 198, 208, 208, 219, 219, 225, 225, 238, 238, 241, 241, 248, 248, 251, 251, 266, 266, 274, 274, 280, 280, 287, 287, 300, 300, 302, 302, 311, 311, 313, 313, 317, 317]}, "dispersion_cm-1": {"(ζ, 0, 0)": {"ζ = 0": [0, 0, 0, 34, 34, 35, 36, 50, 50, 52, 52, 62, 63, 66, 66, 67, 75, 75, 77, 79, 86, 86, 87, 99, 101, 110, 110, 121, 121, 128, 128, 132, 132, 133, 133, 136, 139, 139, 145, 149, 149, 154, 154, 161, 161, 164, 167, 167, 173, 173, 174, 180, 190, 191, 191, 193, 199, 199, 199, 204, 204, 225, 225, 225, 230, 230, 249, 252, 252, 256, 264, 265, 280, 280, 282, 282, 284, 286, 289, 291, 298, 298, 302, 302, 306, 308, 311, 313, 319, 319], "ζ = 1/4*": [26, 29, 39, 43, 44, 45, 47, 49, 50, 53, 58, 60, 62, 64, 66, 66, 69, 70, 73, 78, 80, 88, 91, 96, 101, 102, 112, 115, 121, 125, 126, 129, 133, 136, 137, 140, 141, 143, 145, 149, 151, 152, 154, 156, 162, 164, 166, 169, 171, 175, 179, 179, 182, 185, 187, 192, 197, 203, 210, 211, 215, 217, 220, 226, 228, 229, 241, 245, 249, 250, 262, 263, 270, 273, 276, 277, 280, 284, 286, 291, 297, 298, 300, 301, 310, 315, 316, 317, 318, 318], "ζ = 1/2": [41, 42, 45, 45, 45, 47, 49, 49, 51, 53, 54, 55, 60, 61, 61, 66, 68, 69, 70, 77, 90, 92, 103, 103, 106, 107, 108, 109, 116, 123, 124, 127, 132, 133, 135, 137, 139, 139, 140, 142, 146, 149, 152, 159, 161, 163, 164, 171, 173, 180, 180, 182, 183, 184, 186, 188, 197, 199, 211, 212, 218, 224, 225, 227, 228, 228, 244, 246, 248, 250, 251, 255, 262, 267, 274, 275, 277, 284, 285, 291, 296, 301, 302, 305, 311, 311, 312, 313, 316, 319]}, "(ζ, ζ, 0)": {"ζ = 0": [0, 0, 0, 34, 34, 35, 36, 50, 50, 52, 52, 62, 63, 66, 66, 67, 75, 75, 77, 79, 86, 86, 87, 99, 101, 110, 110, 121, 121, 128, 128, 132, 132, 133, 133, 136, 139, 139, 145, 149, 149, 154, 154, 161, 161, 164, 167, 167, 173, 173, 174, 180, 190, 191, 191, 193, 199, 199, 199, 204, 204, 225, 225, 225, 230, 230, 249, 252, 252, 256, 264, 265, 280, 280, 282, 282, 284, 286, 289, 291, 298, 298, 302, 302, 306, 308, 311, 313, 319, 319], "ζ = 1/3*": [40, 40, 44, 47, 47, 47, 51, 51, 54, 54, 56, 56, 56, 61, 62, 67, 67, 70, 77, 77, 78, 80, 89, 89, 117, 117, 120, 122, 122, 126, 130, 131, 131, 134, 134, 134, 134, 142, 142, 144, 144, 146, 153, 159, 160, 160, 173, 173, 179, 179, 182, 183, 183, 184, 199, 199, 200, 200, 200, 204, 215, 221, 221, 221, 227, 230, 230, 238, 246, 246, 247, 250, 256, 256, 273, 273, 285, 285, 297, 297, 298, 298, 305, 305, 311, 311, 311, 311, 318, 320], "ζ = 1/2": [41, 42, 45, 45, 45, 47, 49, 49, 51, 53, 54, 55, 60, 61, 61, 66, 68, 69, 70, 77, 90, 92, 103, 103, 106, 107, 108, 109, 116, 123, 124, 127, 132, 133, 135, 137, 139, 139, 140, 142, 146, 149, 152, 159, 161, 163, 164, 171, 173, 180, 180, 182, 183, 184, 186, 188, 197, 199, 211, 212, 218, 224, 225, 227, 228, 228, 244, 246, 248, 250, 251, 255, 262, 267, 274, 275, 277, 284, 285, 291, 296, 301, 302, 305, 311, 311, 312, 313, 316, 319]}, "(0, 0, ζ)": {"ζ = 0": [0, 0, 0, 34, 34, 35, 35, 50, 50, 52, 52, 62, 63, 66, 66, 67, 75, 75, 77, 79, 86, 86, 86, 99, 99, 110, 110, 121, 121, 128, 128, 132, 132, 133, 135, 139, 139, 145, 149, 149, 154, 154, 161, 161, 164, 164, 167, 167, 173, 173, 178, 180, 190, 191, 191, 193, 199, 199, 199, 199, 204, 204, 225, 225, 230, 230, 252, 252, 256, 256, 265, 265, 280, 280, 282, 284, 284, 286, 288, 291, 298, 298, 302, 302, 305, 308, 311, 313, 319, 319], "ζ = 1/4*": [10, 10, 20, 27, 27, 41, 41, 49, 49, 50, 53, 61, 62, 63, 67, 67, 73, 73, 75, 76, 88, 88, 96, 96, 98, 113, 113, 120, 120, 124, 128, 128, 131, 131, 141, 141, 141, 145, 148, 148, 155, 155, 160, 160, 165, 165, 167, 167, 173, 173, 179, 180, 190, 191, 191, 192, 197, 197, 200, 200, 205, 205, 226, 226, 229, 229, 252, 252, 258, 258, 264, 264, 281, 281, 282, 284, 284, 285, 289, 291, 299, 299, 302, 302, 306, 307, 311, 313, 319, 319], "ζ = 1/2": [19, 19, 19, 19, 39, 39, 45, 45, 45, 45, 54, 54, 62, 62, 70, 70, 70, 70, 75, 75, 92, 92, 92, 92, 112, 112, 117, 117, 117, 117, 128, 128, 128, 128, 144, 144, 144, 144, 144, 144, 158, 158, 158, 158, 165, 165, 165, 165, 172, 172, 180, 180, 191, 191, 194, 194, 194, 194, 203, 203, 203, 203, 227, 227, 227, 227, 252, 252, 261, 261, 261, 261, 282, 282, 282, 282, 283, 283, 290, 290, 300, 300, 300, 300, 306, 306, 312, 312, 319, 319]}}, "density_of_states": {"bin_width_cm-1": 20, "percent_of_modes": [0, 2, 11, 9, 4, 5, 9, 8, 8, 7, 5, 5, 6, 5, 5, 10, 0]}, "mean_frequency_cm-1": 169, "mean_frequency_by_element_cm-1": {"Bi": 78, "In": 109, "S": 216}, "debye_temperature_of_the_mean_frequency_K": 324, "widest_gap_cm-1": 0, "zero_point_energy_meV_per_atom": 31.4, "vibrational_free_energy_meV_per_atom": {"50 K": 31, "100 K": 26, "200 K": 5, "298 K": -26, "600 K": -165, "1000 K": -409}, "vibrational_entropy_J_per_K_mol_atoms": {"50 K": 4.9, "100 K": 13.0, "200 K": 26.1, "298 K": 35.1, "600 K": 51.9, "1000 K": 64.5}, "isochoric_heat_capacity_J_per_K_mol_atoms": {"50 K": 7.9, "100 K": 15.6, "200 K": 21.6, "298 K": 23.3, "600 K": 24.5, "1000 K": 24.8}, "isochoric_specific_heat_at_298_K_J_per_g_K": 0.3, "mean_on_site_force_constant_N_per_m": {"Bi": 102, "In": 102, "S": 97}, "rms_displacement_along_one_axis_at_298_K_Å": {"Bi": 0.107, "In": 0.108, "S": 0.105}, "rms_displacement_along_one_axis_at_0_K_Å": {"Bi": 0.037, "In": 0.042, "S": 0.054}, "rms_displacement_by_axis_at_298_K_Å": {"Bi": {"c": 0.107, "perpendicular to c": 0.108}, "In": {"c": 0.112, "perpendicular to c": 0.106}, "S": {"c": 0.109, "perpendicular to c": 0.103}}}, "ground_state": {"method": "r²SCAN", "program": "dft", "energy_above_hull_meV_per_atom": 54, "magnetic_order": "none"}, "notes_on_the_results": {"notes": ["The optical frequencies at Γ are without the shift of the longitudinal modes, which takes none above the highest.", "The zone's boundary is listed only where a wave doubles the cell. The softest mode there has 39% of its kinetic energy on In, 37% on Bi and 23% on S, and moves the atoms mostly perpendicular to c.", "The spectrum has no gap wider than 6 cm⁻¹.", "The remaining notes are on the crystal's structure and ground state.", "Another structure of this formula, a measured one (COD 2107395) in space group P2_1/m, lies 48 meV per atom below the crystal.", "The ground state's band edges weren't searched for again with spin–orbit coupling, so its gap with that may be too wide."]}, "run_times": {"this_property": ["r²SCAN single point, 72 runs: from 14 s (30 atoms, 72 k-points) to 2.6 min (60 atoms, 36 k-points) on 16 vCPUs, summing to 2.1 h.", "r²SCAN DFPT permittivity and Born charges with their ground state (30 atoms, 36 k-points, further k-points of its own for the field's response): 38 s on 16 vCPUs (AMD EPYC).", "phonopy, phonon spectrum and thermal properties from given force constants (30 atoms): 6 s on 4 vCPUs (AMD EPYC).", "phonopy, phonon density of states from given force constants (30 atoms): 3 s on 4 vCPUs (AMD EPYC).", "phonopy, phonon dispersion from given force constants (30 atoms): 2 s on 4 vCPUs (AMD EPYC).", "Together these used 33 vCPU-hours."]}}